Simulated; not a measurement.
{"formula": "Ag2CdGeSe4", "space_group": "I-42m", "property": "point defect", "of": {"defect": "Co on Ge's site"}, "method": {"name": "HSE06 supercell at one k-point, with the atoms held where r²SCAN+rVV10 left them after a search in PBEsol, and corrected for its size", "program": "VASP 6.6.1, with our DFT code for the band gap and the permittivities, our DFT code for the step to the valence-band top, and pydefect 0.10.1 for the correction", "known_error": "Twelve levels of V to Ni in five semiconductors, none an oxide or halide, lay 0.2 eV too near the valence band on average and up to 0.75. Any check of this hybrid's levels against measurement, here or in the notes, used r²SCAN's step from the supercell's highest filled level to the valence-band top. None was repeated with the hybrid's own step, which is used here. That step is calculated in our DFT code, and is taken to be the same in VASP."}, "notes": ["Only the nearest neighbours are listed, so longer bonds may be left out.", "The remaining notes are on the crystal's structure and ground state.", "r²SCAN+rVV10 puts Cu's and Ag's filled d levels too high, so such a compound's gap is typically 0.6 to 1.1 eV too narrow, and can close."], "caution": "Some of these results are doubtful; see the notes after them.", "structure": {"cell": {"a": 5.856, "c": 12.126}, "sites": [["Ag", "4d", 0, 0.5, 0.25], ["Cd", "2a", 0, 0, 0], ["Ge", "2b", 0, 0, 0.5], ["Se", "8i", 0.2286, 0.2286, 0.3812]], "relaxed_in": "r²SCAN+rVV10", "starting_structure": "a calculated one, made by putting other elements into a structure from the Materials Project or the Crystallography Open Database and relaxing it with the learned potential PET-OMat"}, "values": {"host_band_gap_eV": 0.88, "stable_charges": [0, -1, -2], "transition_levels": [{"charges": "0/-1", "above_valence_band_eV": 0.2, "below_conduction_band_eV": 0.67}, {"charges": "-1/-2", "above_valence_band_eV": 0.59, "below_conduction_band_eV": 0.29}]}, "ground_state": {"method": "r²SCAN+rVV10", "program": "our DFT code", "energy_above_hull_meV_per_atom": 21, "magnetic_order": "none"}, "notes_on_the_results": {"notes": ["Charges from +3 to −3 were calculated, in a supercell of 48 atoms whose images lie 11.1 Å apart. There, at one mean-value k-point, away from Γ, VASP relaxed 34 defect structures with PBEsol, and then, with r²SCAN+rVV10, the best at each charge that the defect held. A relaxation stops, often at its first step in the second functional, once it is predicted to gain under 4 meV more in the first or 8 meV in the second, and that gain is counted. One that runs out of steps may have up to 50 meV left. The size correction (after Kumagai and Oba) uses a static permittivity of 10.2 to 11.7 by axis, from our DFT code's perturbation theory with r²SCAN. That functional gives this crystal a direct gap of only 0.32 eV, so the permittivity is a rough one, from a coarse k-mesh that avoids the points of high symmetry.", "VASP then ran HSE06 on five of the defect's structures and on the perfect cell, with the atoms held. Those are the states that were stable in r²SCAN or might become so, with any other spin that lay lowest in PBEsol but that neither of the two could hold, and the hybrid hasn't tested any other charge. The valence-band top is the perfect cell's highest level, moved by HSE06's own step from its k-point to the true top, and the gap of 0.9 eV is HSE06's by our DFT code. The step from the perfect cell's highest filled level to the valence-band top is 0.25 eV, by two HSE06 runs in our DFT code on r²SCAN+rVV10's structures: the perfect supercell at its one k-point, and the crystal's own cell on a k-mesh. Having only one k-point shifts that level, usually downwards through the exact exchange, and counting the step from it cancels that error.", "As the Fermi level rises through the gap, the defect's charge goes from 0 to −1, then −2. (0/−1) lies 0.20 eV above the valence-band top and 0.67 eV below the conduction-band bottom. (−1/−2) lies 0.59 eV above the valence-band top and 0.29 eV below the conduction-band bottom. No positive state was found to be stable in the gap (though the crossing (+1/0) lies only 0.17 eV inside the valence band).", "Counting from the valence-band top, the study from r²SCAN+rVV10's energies, in the same gap, has (+1/0) at 0.15 eV; (0/−1) at 0.51 eV.", "At a charge of −1, with four unpaired electrons and 73% of the atoms' spin on one Co, it has 4 Se at 2.34 Å, where Ge had 4 Se at 2.38 Å. At a charge of −2, with three unpaired electrons and 91% of the atoms' spin on one Co, it has 4 Se at 2.37 Å, where Ge had 4 Se at 2.38 Å. At a charge of 0, with three unpaired electrons and 74% of the atoms' spin on one Co, it has 4 Se at 2.31 Å, where Ge had 4 Se at 2.38 Å.", "At a charge of +1, HSE06 leaves a force of 1.1 eV/Å, net of any in the perfect cell, on an atom of a localised state that misses being stable by 0.17 eV, so that state might gain up to some tenths of an eV by relaxing.", "Where Co has a partly filled d or f shell, its levels are less sure, since its structures and spins come from semilocal functionals, and a hybrid too can misplace such a shell. That near the conduction-band bottom, and at so high a charge, (−1/−2) may not lie in the gap at all, given the error of the correction for the cell's size."]}, "run_times": {"this_property": ["Our DFT code, r²SCAN single point, 2 runs (8 atoms): 10 s (75 k-points) and 18 s (200 k-points) on 4 vCPUs (AMD EPYC).", "Our DFT code, r²SCAN single point with band energies, 3 runs (8 atoms): from 12 s (147 k-points, bands at 3 k-points) to 26 s (147 k-points, bands at 70 k-points) on 4 vCPUs (AMD EPYC), summing to 50 s.", "Our DFT code, HSE06 single point with band energies (8 atoms, 75 k-points, bands at 1 k-point): 52 s on 16 vCPUs (AMD EPYC).", "Our DFT code, HSE06 single point (8 atoms, 75 k-points): 32 s on 16 vCPUs (AMD EPYC).", "Our DFT code, r²SCAN DFPT permittivity and Born charges with their ground state (8 atoms, 75 k-points): 15 min on 4 vCPUs (AMD EPYC).", "Our DFT code, r²SCAN DFPT Γ-point phonons with their ground state (8 atoms, 75 k-points): 15 min on 16 vCPUs (AMD EPYC).", "pydefect, finite-size charge corrections, 41 runs: 2 to 3 s each on 4 vCPUs (AMD EPYC), summing to 95 s.", "Our DFT code, HSE06 single point of the perfect supercell for the step to the valence-band top (48 atoms, 1 k-point): 18 s on 16 vCPUs (Intel Xeon).", "Our DFT code, HSE06 single point with band edges for the step to the valence-band top (8 atoms, 100 k-points): 39 s on 16 vCPUs (Intel Xeon).", "Its runs, timed or not, include those on the perfect crystal, and the semilocal search for the defect's structures."]}}